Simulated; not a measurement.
{"formula": "Y4Mg3Fe", "space_group": "P4/mmm", "property": "orbital make-up of the electronic states", "method": {"name": "r²SCAN, with Löwdin's projections of the states", "program": "our DFT code", "known_error": "In our tests on 61 crystals, our DFT code and VASP agreed within 0.05 eV on a centre and 1 point on a share nine times in ten, but another choice of orbitals often changes a share by 10 to 60% of itself, and typically moves a centre by 0.1 eV, or by 0.3 for an early metal's d and 0.7 for a metal's p."}, "notes": ["Our DFT code projects the states on free atoms' orbitals, made orthogonal by Löwdin's method, and our own script averages over energy, so counts and shares are approximate.", "A shell's centre is the mean energy of the middle 80% of its filled states, over all its element's atoms, and its marks are the means around their 10% and 90% points. Its count includes its share of the bonds, so a formally empty shell has one too.", "Energies are from the Fermi level, and states are counted down to −12 eV, or −17 for Y 4d. A shell may have gaps between its marks, so its centre is a mean and needn't be a level. Weight in a distant band can pull a mark far out, and the centre too.", "Densities of states are of both spins, and are converged to about 5%, except beside narrow peaks and in dips. Those at the Fermi level are averaged over about 0.1 eV, so beside a steep edge they take in its tail.", "The rest of the states lies in shells that aren't named, such as most elements' outer s, or in no orbital, as between the atoms. Most metals' empty p shells aren't projected on, so their neighbours' counts and shares take in part of that weight.", "The d shell of Y is wide enough to take in part of the neighbours' states, so its weight in the filled states and at the Fermi level can be too high.", "The remaining notes are on the crystal's structure and ground state.", "r²SCAN puts the magnetic metals Cr, Fe and Co too low in energy beside many of their compounds, so one that has been made can seem unstable, most of all where that element is among its competing phases.", "r²SCAN can give a metal moments that are too large, or that the real one lacks, and can choose the wrong order."], "caution": "The crystal's structure or ground state is in some doubt; see the notes after the results.", "values": {"filled_shells": {"Y 4d": {"electrons_per_atom": 2.4, "centre_eV": -1.22, "lower_mark_eV": -3.0, "upper_mark_eV": -0.2}, "Fe 3d": {"electrons_per_atom": 6.6, "centre_eV": -2.66, "lower_mark_eV": -3.6, "upper_mark_eV": -0.6}}, "mean_states_per_eV_per_atom_in_ranges_from_the_fermi_level": {"−1.5 to 0 eV": 0.91, "−0.3 to 0 eV": 1.05, "0 to 0.3 eV": 1.0, "0 to 1.5 eV": 0.82}, "shares_at_the_fermi_level_percent": {"Y 4d": 58, "Fe 3d": 19, "the rest": 22}}, "structure": {"cell": {"a": 3.645, "c": 15.714}, "sites": [["Y", "2g", 0, 0, 0.13], ["Y", "2g", 0, 0, 0.3955], ["Mg", "1c", 0.5, 0.5, 0], ["Mg", "2h", 0.5, 0.5, 0.2601], ["Fe", "1d", 0.5, 0.5, 0.5]], "relaxed_in": "r²SCAN", "starting_structure": "a guess, made by putting other elements into a known structure and scaling its cell"}, "ground_state": {"method": "r²SCAN", "program": "our DFT code", "energy_above_hull_meV_per_atom": 70, "magnetic_order": "ferromagnetic"}, "notes_on_the_results": {"notes": ["Within 1.5 eV of the Fermi level the density of states, per eV and atom and averaged over about 0.1 eV, is highest (1.30) at the upper end of that range. Within 1.5 eV of the Fermi level it is lowest (0.50) at the lower end of that range.", "The remaining notes are on the crystal's structure and ground state.", "The crystal's relaxation moved far from the starting structure."]}, "run_times": {"this_property": ["Our DFT code, r²SCAN single point with density of states (8 atoms, 300 k-points, 1,620-point k-mesh for the density of states, spin-polarised): 33 s on 16 vCPUs (AMD EPYC)."]}}